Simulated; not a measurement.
{"formula": "SnV3O8", "space_group": "P1", "property": "electronic permittivity and Born charges", "method": {"name": "HSE06 perturbation theory, with the ions held, on the structure from r²SCAN+U (U = 1 eV on V), in its magnetic order", "program": "dft", "known_error": "In our tests of HSE06 on 15 magnetic insulators, beside four in which it gave no value or didn't finish, the electronic permittivity was typically 6% from the measured one, and no crystal's mean error was much over 10%, except in two compounds of Eu, whose values were 20 and 51% too high."}, "notes": ["The indices and the reflectance, at normal incidence, hold well below the gap and above the vibrations, and the polarisability is by Clausius and Mossotti's relation. A single permittivity is a mean over directions, and the single index and the reflectance follow from the mean electronic permittivity. The principal indices are listed lowest first, and the birefringence is their spread.", "Tensors have x along a and y in the plane of a and b, and a Born tensor is that of the atom at its site's listed position, with a row for each direction of the field. An element's sites are numbered in the structure's order.", "The structure's stability wasn't tested in HSE06.", "The values leave out spin–orbit coupling.", "The remaining notes are on the crystal's structure and ground state.", "r²SCAN+U can choose the wrong magnetic order, or give one to a crystal that really has none.", "A U can give moments to a compound with one d electron that really has none, as it does the metal SrVO₃, and VO₂, whose ions really pair.", "With a U, an order of the d orbitals can distort a crystal far more than it really does."], "caution": "Some of these results are doubtful; see the notes after them.", "values": {"electronic_permittivity": 6.24, "refractive_index": 2.5, "principal_refractive_indices": [2.373, 2.515, 2.603], "birefringence": 0.23, "reflectance_below_the_gap": 0.184, "electronic_polarisability_Å3_per_formula_unit": 18.8, "electronic_permittivity_tensor": [[6.73, 0.07, -0.2], [0.07, 6.32, 0.09], [-0.2, 0.09, 5.68]], "born_charges_e": [{"site": "Sn", "mean": 4.99, "tensor": [[5.12, -0.07, -0.6], [0, 4.89, 0.01], [0.16, 0.13, 4.95]]}, {"site": "V1", "mean": 5.59, "tensor": [[6.76, -0.71, -0.33], [-0.35, 5.08, 0.03], [-0.69, 0.08, 4.92]]}, {"site": "V2", "mean": 5.5, "tensor": [[5.61, 0.2, -0.02], [1.03, 5.89, 0.09], [-0.7, 0.22, 5.0]]}, {"site": "V3", "mean": 5.59, "tensor": [[5.99, 1.21, 0.13], [-0.08, 5.44, 0.28], [0.41, 0.2, 5.35]]}, {"site": "O1", "mean": -2.76, "tensor": [[-3.06, -1.36, 1.47], [-1.23, -2.6, 0.27], [1.38, 0.28, -2.61]]}, {"site": "O2", "mean": -2.84, "tensor": [[-3.55, -1.13, -2.09], [-0.91, -2.11, -0.51], [-1.61, -0.6, -2.86]]}, {"site": "O3", "mean": -2.77, "tensor": [[-3.45, 1.44, 1.81], [1.12, -2.45, -0.26], [1.49, -0.39, -2.42]]}, {"site": "O4", "mean": -2.53, "tensor": [[-2.12, 0.19, -0.65], [0.48, -2.94, -0.5], [-0.82, -0.39, -2.53]]}, {"site": "O5", "mean": -2.69, "tensor": [[-2.5, 1.12, 0.73], [0.69, -3.22, 0.66], [0.53, 0.43, -2.35]]}, {"site": "O6", "mean": -2.69, "tensor": [[-2.97, 1.49, -1.11], [1.37, -2.8, 0.23], [-0.87, -0.17, -2.3]]}, {"site": "O7", "mean": -2.66, "tensor": [[-2.85, -1.46, -0.91], [-1.47, -2.9, -0.37], [-0.63, -0.09, -2.24]]}, {"site": "O8", "mean": -2.73, "tensor": [[-2.98, -0.92, 1.58], [-0.67, -2.29, 0.08], [1.36, 0.32, -2.91]]}]}, "structure": {"cell": {"a": 4.539, "b": 4.972, "c": 5.483, "alpha": 90.22, "beta": 90.04, "gamma": 90.85}, "sites": [["Sn", "1a", 0, 0, 0], ["V", "1a", 0.0062, 0.4904, 0.6553], ["V", "1a", 0.5017, 0.9858, 0.4983], ["V", "1a", 0.5078, 0.4944, 0.1701], ["O", "1a", 0.2358, 0.837, 0.7012], ["O", "1a", 0.2394, 0.3549, 0.9584], ["O", "1a", 0.2688, 0.3345, 0.4665], ["O", "1a", 0.2948, 0.8274, 0.221], ["O", "1a", 0.7221, 0.1822, 0.234], ["O", "1a", 0.7328, 0.6705, 0.454], ["O", "1a", 0.7736, 0.1721, 0.709], ["O", "1a", 0.7741, 0.6469, 0.9473]], "relaxed_in": "r²SCAN+U (U = 1 eV on V)", "starting_structure": "a calculated one from the Alexandria database"}, "ground_state": {"method": "r²SCAN+U", "program": "dft", "energy_above_hull_meV_per_atom": 32, "magnetic_order": "ferromagnetic"}, "notes_on_the_results": {"notes": ["Where the gap without exact exchange is narrow or closed, as it is here, HSE06's electronic permittivity can be far off.", "The remaining notes are on the crystal's structure and ground state.", "The crystal's relaxation began in space group P2 with 12 atoms in the primitive cell, and didn't keep that symmetry."]}, "run_times": {"this_property": ["HSE06 single point (12 atoms, 64 k-points, spin-polarised): 6.4 min on 16 vCPUs (AMD EPYC).", "HSE06 DFPT permittivity and Born charges with their ground state (12 atoms, 64 k-points, spin-polarised): 35 min on 16 vCPUs (AMD EPYC).", "Together these used 11 vCPU-hours."]}}